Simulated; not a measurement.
{"formula": "Mn2NiN", "space_group": "P6_3/mmc", "property": "electric field gradients and quadrupole couplings", "method": {"name": "r²SCAN", "program": "our DFT code", "known_error": "In our tests on 74 crystals, none a known magnet or with a U, 83 quadrupole couplings lay typically 10% from the measured ones, but small ones can be far off, and in four salts with nearly degenerate d orbitals Fe's Mössbauer splittings were mostly 1.6 to 3 times too large."}, "notes": ["The gradients are for atoms at rest. Vzz is the tensor's principal value of largest size. A coupling is the size of eQVzz/h, for the isotope's tabulated quadrupole moment Q (Stone, IAEA, INDC(NDS)-0833, 2021).", "The gradient at Ni is less sure than the known error says. In our repeats of gradients over 0.3 × 10²¹ V/m² that passed our other checks, our DFT code's and VASP's sizes differed by over a quarter at 17 of 48 sites of Ni and 12 of 44 of Ir, against 4% of all others.", "The gradients are those of the magnetic state, whose order, uneven filling of the orbitals or slight distortion can give a site a gradient or an asymmetry that the structure's symmetry forbids. Where it makes a site's atoms differ, the largest is given. An NQR line leaves out the hyperfine field of that order, which would split it.", "The remaining notes are on the crystal's structure and ground state.", "r²SCAN can give a metal moments that are too large, or that the real one lacks, and can choose the wrong order.", "r²SCAN's large moments on Mn made several metals' volumes over 5% too large in our tests."], "caution": "Some of these results are doubtful; see the notes after them.", "values": {"sites": {"Mn": {"Vzz_1e21_V_per_m2": -1.89, "asymmetry": 0.23, "Vzz_axis": "at 39° to its shortest bond (to N)", "isotope": "55Mn", "quadrupole_coupling_size_MHz": 15.1, "highest_NQR_line_MHz": 4.48}, "Ni": {"Vzz_1e21_V_per_m2": -3.04, "asymmetry": 0.94, "isotope": "61Ni", "quadrupole_coupling_size_MHz": 11.9, "highest_NQR_line_MHz": 6.78}, "N": {"Vzz_1e21_V_per_m2": -1.12, "asymmetry": 0.35, "isotope": "14N", "quadrupole_coupling_size_MHz": 0.552, "highest_NQR_line_MHz": 0.462}}}, "structure": {"cell": {"a": 2.82, "c": 12.559}, "sites": [["Mn", "4f", "1/3", "2/3", 0.5957], ["Ni", "2c", "1/3", "2/3", 0.25], ["N", "2a", 0, 0, 0]], "relaxed_in": "r²SCAN", "starting_structure": "a calculated one from the Open Quantum Materials Database"}, "ground_state": {"method": "r²SCAN", "program": "our DFT code", "energy_above_hull_meV_per_atom": 127, "magnetic_order": "antiferromagnetic"}, "notes_on_the_results": {"notes": ["By Löwdin's projections, Mn's d orbitals hold 5.54 electrons, and dxy + dx²−y² − (dxz + dyz)/2 − dz² is −0.02, with z along the axis of Vzz. These counts move charge from anions to cations, so they compare only between sites with like neighbours, and to about 0.03 electron. A positive imbalance makes Vzz more positive, but uneven p orbitals, which aren't counted, often outweigh it.", "At Ni and N, a coarser mesh of k-points may change the gradient by up to a quarter, or by 0.04 × 10²¹ V/m² where it is small.", "Where the asymmetry is near 1, Vzz's sign and axis say little.", "The remaining notes are on the crystal's structure and ground state.", "In its magnetic order, a distortion strains the crystal by up to 0.5% and shifts atoms by up to 0.06 Å, which is averaged out in the structure that is given."]}, "run_times": {"this_property": ["Our DFT code, r²SCAN single point with electric field gradients, 2 runs (16 atoms, spin-polarised): 17 s (504 k-points) and 29 s (1,144 k-points) on 16 vCPUs (AMD EPYC).", "Our DFT code, r²SCAN single point (16 atoms, 504 k-points, spin-polarised): 25 s on 16 vCPUs (AMD EPYC).", "Together these used 19 vCPU-minutes."]}}